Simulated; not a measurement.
{"formula": "Tl2AgI3", "space_group": "R-3", "property": "band gap", "method": {"name": "HSE06, without phonons or spin–orbit coupling, but for the values that name the coupling", "program": "dft", "known_error": "In our tests on ten halides of Tl or Pb, HSE06 without spin–orbit coupling missed the measured gap by 0.3 eV on average, either way."}, "notes": ["HSE06's band edges were sought on its k-mesh, at points where the ground state's bands lie at or near their edges, and where its own levels pointed to a narrower gap. So a place that symmetry doesn't fix is usually taken from those bands, and is only rough.", "The change that spin–orbit coupling makes to the gap is from HSE06 made self-consistent with it.", "HSE06's band edges weren't searched for again with the coupling, so its gap with that may really be narrower.", "In our tests on five halides of Tl or Pb, HSE06's gap with the coupling was 0.4 to 1.0 eV narrower than the measured one.", "Coordinates of k are in the reciprocal axes of the conventional cell."], "caution": "The crystal's structure or ground state is in some doubt; see the notes after the results.", "values": {"band_gap_eV": 3.08, "gap_type": "indirect", "valence_top_at": "near k = (0.61, −0.27, 0.18)", "conduction_bottom_at": "zone-boundary point k = (0, 0, 1.5)", "least_direct_gap_eV": 3.29, "least_direct_gap_at": "zone-boundary point k = (0, 0, 1.5)", "band_gap_with_spin_orbit_eV": 2.82, "least_direct_gap_with_spin_orbit_eV": 3.02}, "structure": {"cell": {"a": 10.412, "c": 19.757}, "sites": [["Tl", "18f", 0.032, 0.4059, 0.076], ["Ag", "3a", 0, 0, 0], ["Ag", "6c", 0, 0, 0.1567], ["I", "3b", 0, 0, 0.5], ["I", "6c", 0, 0, 0.2973], ["I", "18f", 0.0032, 0.2478, 0.9104]], "relaxed_in": "r²SCAN+rVV10", "starting_structure": "a measured one from the Crystallography Open Database"}, "ground_state": {"method": "r²SCAN+rVV10", "program": "dft", "energy_above_hull_meV_per_atom": 0, "band_gap_eV": 2.61, "band_gap_with_spin_orbit_eV": 2.38, "magnetic_order": "none"}, "notes_on_the_results": {"notes": ["The remaining notes are on the crystal's structure and ground state.", "The ground state's band edges weren't searched for again with spin–orbit coupling, so its gap with that may be too wide."]}, "run_times": {"this_property": ["HSE06 single point with band energies (18 atoms, 3×3×3 k-mesh, bands at 5 k-points): 42 s on 32 vCPUs (AMD EPYC).", "HSE06 single point with band energies (18 atoms, 9 k-points, bands at 2 k-points): 36 s on 16 vCPUs (AMD EPYC).", "HSE06+SOC single point with band energies (18 atoms, 9 k-points, bands at 2 k-points): 2.5 min on 32 vCPUs (AMD EPYC).", "Together these used 1.9 vCPU-hours."]}}